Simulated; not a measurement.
{"formula": "Pd3Pt4In2", "space_group": "C2/m", "property": "optical response and colour of a metal", "method": {"name": "r²SCAN", "program": "dft", "known_error": "In our tests on 21 metals, its reflectance near 633 nm missed the measured one by 4 percentage points in the median, but by 19 to 28 in copper, TiN and AuAl₂, and in an earlier test by 38 in VN."}, "notes": ["The spectrum is that of independent particles, without local fields or spin–orbit coupling. The free electrons' damping isn't calculated, but taken as 0.1 eV. The transitions between bands are smeared by 0.1 eV, and their lifetimes, which would smooth peaks and dips, are left out.", "A reflectance is a flat surface's at normal incidence, and the colour is that of its mirror reflection in daylight. They and ε are means over polarisations. The film is free-standing and has that mean ε, and the sunlight is AM1.5G. The sphere is far smaller than the wavelength, and a value for a range is a mean over photon energy.", "The lowest plasmon is taken as the first energy at which ε₁ rises through zero with an ε₂ under 2, or under 5 if that zero is sharp."], "structure": {"cell": {"a": 8.953, "b": 4.023, "c": 8.433, "beta": 108.6}, "sites": [["Pd", "2a", 0, 0, 0], ["Pd", "4i", 0.3357, 0, 0.4475], ["Pt", "4i", 0.0024, 0, 0.6651], ["Pt", "4i", 0.3333, 0, 0.1106], ["In", "4i", 0.3338, 0, 0.776]], "relaxed_in": "r²SCAN", "starting_structure": "a calculated one from the Alexandria database"}, "values": {"unscreened_plasma_energy_of_free_electrons_eV": 4.7, "least_unscreened_plasma_energy_over_polarisations_eV": 4.27, "polarisation_of_plasmon_and_onset": "in the direction in which the crystal conducts best", "lowest_plasmon_eV": null, "interband_onset_eV": null, "reflectance_percent": {"450 nm": 58, "550 nm": 65, "633 nm": 67, "650 nm": 67}, "permittivity_at_633_nm": {"ε1": -12, "ε2": 24}, "interband_ε2": {"0.5 eV": 73, "0.75 eV": 54, "1 eV": 44, "1.25 eV": 37, "1.5 eV": 34, "2 eV": 22, "3 eV": 11, "5 eV": 5.3}, "plasmonic_quality_−ε1/ε2_at_633_nm": 0.5, "colour_CIELAB": {"L*": 84, "a*": 0, "b*": 5, "C*": 5}, "sunlight_absorbed_by_an_opaque_piece_percent": 33, "daylight_through_a_10_nm_film_percent": 22, "width_of_hyperbolic_range_eV": 0.0, "absorption_of_a_small_sphere_in_water_um2_per_um3": {"400 to 700 nm": 17, "700 to 1350 nm": 3.9}, "mean_interband_ε2_from_800_to_2500_nm": 46}, "ground_state": {"method": "r²SCAN", "program": "dft", "energy_above_hull_meV_per_atom": 18, "magnetic_order": "none"}, "notes_on_the_results": {"notes": ["The free electrons' plasma energy is 4.70 eV (5.3 at 22° from a, 4.5 at 41° from c and 4.3 along b). The plasmon is given for light polarised in the direction in which the crystal conducts best. That polarisation's ε₁ first rises through zero at 4.82 eV, but with an ε₂ of 5.6 that is too damped to count as a plasmon. That polarisation has no plasmon up to 24 eV.", "For light polarised in the direction in which the crystal conducts best, the ε₂ of the transitions between bands is already over 1 at 0.3 eV, the lowest energy that is looked at, so no onset is given.", "At 633 nm, depending on the polarisation, the reflectance runs from 61 to 70%, a contrast of 9 points.", "The absorption of a small sphere of it in water has no strong, clear peak between 0.5 and 5 eV, but rises to 66 μm² per μm³ by 5 eV. The sphere's plasmon needs ε₁ near −3.5 and a small ε₂.", "From 6.59 eV to 8 eV, the highest that is looked at, ε₁ is negative for one polarisation and positive for another, and that is the widest of several such stretches. But to count as hyperbolic it has to be larger in size than ε₂ in both, and no such range is 0.05 eV wide. Within that stretch it comes nearest at 7.56 eV, where ε is −0.44 + 4.6i at 10° from a and 0.44 + 4.5i along b."]}, "run_times": {"this_property": ["r²SCAN single point with independent-particle optics (9 atoms, 480 k-points, 240-point k-mesh for the optics, 157 bands, k·p interpolation between the k-points): 76 s on 16 vCPUs (AMD EPYC)."]}}